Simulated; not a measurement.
{"formula": "ZrPtP", "space_group": "P-6m2", "property": "plasma frequency and Fermi velocity", "method": {"name": "r²SCAN", "program": "The DFT code and BoltzTraP2 26.3.1", "known_error": "In our tests on 28 metals, its plasma frequencies missed the measured ones by 13% in the median and were mostly too high, most of all in the magnets Fe and FeSn, at 1.7 and 2.6 times the measured."}, "notes": ["BoltzTraP2 interpolated the bands from 300 irreducible k-points. The sums over the Fermi surface are at 300 K, without spin–orbit coupling. The plasma frequency is Drude's, unscreened. All electrons are taken to have one mean free path λ, which isn't calculated. Correlations that make electrons heavier are left out."], "values": {"plasma_frequency_eV": 4.5, "rms_fermi_velocity_1e5_m_per_s": 4.75, "resistivity_times_mean_free_path_1e-16_ohm_m2": 12.7, "lowest_plasma_frequency_eV": 3.97, "highest_plasma_frequency_eV": 5.42, "resistivity_times_mean_free_path_along_best_axis_1e-16_ohm_m2": 8.58, "resistivity_times_mean_free_path_along_worst_axis_1e-16_ohm_m2": 16.6}, "structure": {"cell": {"a": 4.006, "c": 3.672}, "sites": [["Zr", "1a", 0, 0, 0], ["Pt", "1d", "1/3", "2/3", 0.5], ["P", "1f", "2/3", "1/3", 0.5]], "relaxed_in": "r²SCAN", "starting_structure": "a calculated one from the Alexandria database"}, "ground_state": {"method": "r²SCAN", "program": "dft", "energy_above_hull_meV_per_atom": 61, "magnetic_order": "none"}, "notes_on_the_results": {"notes": ["The plasma frequency is 3.97 eV in the ab plane and 5.42 along c, with a root mean square of 4.50. On their own k-mesh, these sums have 0.59 states per eV and atom at the Fermi level.", "The resistivity times λ is 16.6 × 10⁻¹⁶ Ω m² in the ab plane and 8.58 along c, with a harmonic mean of 12.7."]}, "run_times": {"this_property": ["r²SCAN single point with band energies, 3 runs (3 atoms, 1,100 k-points): from 6 s (bands at 320 k-points) to 9 s (bands at 133 k-points) on 4 vCPUs (AMD EPYC), summing to 22 s.", "BoltzTraP2, band interpolation and Boltzmann transport, 2 runs (3 atoms, 3 bands): 6 s (133 irreducible k-points) and 7 s (300 irreducible k-points) on 4 vCPUs (AMD EPYC).", "Together these used 2.3 vCPU-minutes."]}}